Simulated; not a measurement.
{"formula": "CsRb3W2S8", "space_group": "P-3m1", "property": "band gap", "method": {"name": "HSE06, without phonons or spin–orbit coupling, but for the values that name the coupling", "program": "dft", "known_error": "In our tests on 150 semiconductors to which it gave 1 to 4 eV, HSE06 missed the measured gap by 0.3 eV on average, and was up to about 1 eV too narrow in ionic ones."}, "notes": ["The change that spin–orbit coupling makes to the gap is from HSE06 made self-consistent with it."], "structure": {"cell": {"a": 7.103, "c": 11.477}, "sites": [["Cs", "1a", 0, 0, 0], ["Rb", "1b", 0, 0, 0.5], ["Rb", "2d", "1/3", "2/3", 0.2298], ["W", "2d", "1/3", "2/3", 0.6948], ["S", "2d", "1/3", "2/3", 0.5056], ["S", "6i", 0.1652, 0.8348, 0.7591]], "relaxed_in": "r²SCAN+rVV10", "starting_structure": "a calculated one from the Alexandria database"}, "values": {"band_gap_eV": 2.88, "gap_type": "indirect", "valence_top_at": "Γ", "conduction_bottom_at": "M", "least_direct_gap_eV": 2.97, "least_direct_gap_at": "M", "band_gap_with_spin_orbit_eV": 2.87, "least_direct_gap_with_spin_orbit_eV": 2.96}, "ground_state": {"method": "r²SCAN+rVV10", "program": "dft", "energy_above_hull_meV_per_atom": 104, "band_gap_eV": 2.3, "band_gap_with_spin_orbit_eV": 2.27, "magnetic_order": "none"}, "run_times": {"this_property": ["HSE06 single point with band energies, 2 runs (14 atoms): 16 s (9 k-points, bands at 1 k-point) and 80 s (36 k-points, bands at 3 k-points) on 16 vCPUs (Intel Xeon).", "HSE06+SOC single point with band energies (14 atoms, 9 k-points, bands at 1 k-point): 86 s on 16 vCPUs (Intel Xeon).", "Together these used 49 vCPU-minutes."]}}